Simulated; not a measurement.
{"formula": "Mg3WN4", "space_group": "Pmn2_1", "property": "quasiparticle band gap", "method": {"name": "G₀W₀ from r²SCAN, without phonons or spin–orbit coupling, but for the values that name the coupling", "program": "dft", "known_error": "In our tests on nine chalcogenides, nitrides and silicides of early transition metals, G₀W₀ from r²SCAN missed the measured gap by 0.15 eV on average, and was usually too wide."}, "notes": ["For the gap with spin–orbit coupling, each band edge is moved as the coupling moves it in r²SCAN.", "Excitons absorb light below this gap: by some tens of meV in a covalent semiconductor, by up to several tenths of an eV in an oxide, and by 1 to 4 eV where molecular ions or separate groups, such as NO₂⁻ or VO₄³⁻, hold them.", "The DFT code gives the quasiparticle levels, and our own scripts extrapolate them in plane waves and k-points and interpolate them onto a denser mesh of k-points.", "Coordinates of k are in the reciprocal axes of the conventional cell."], "caution": "Some of these results are doubtful; see the notes after them.", "structure": {"cell": {"a": 6.734, "b": 5.821, "c": 5.243}, "sites": [["Mg", "2a", 0, 0.1622, 0], ["Mg", "4b", 0.2477, 0.3312, 0.4994], ["W", "2a", 0, 0.8295, 0.4911], ["N", "2a", 0, 0.1361, 0.5978], ["N", "2a", 0, 0.8271, 0.1378], ["N", "4b", 0.2308, 0.6772, 0.5986]], "relaxed_in": "r²SCAN", "starting_structure": "a calculated one from the Open Quantum Materials Database"}, "values": {"band_gap_eV": 5.24, "gap_type": "indirect", "valence_top_at": "zone-boundary point k = (0, 0.5, 0)", "conduction_bottom_at": "Γ", "least_direct_gap_eV": 5.46, "least_direct_gap_at": "Γ", "numerical_error_eV": 0.06, "quasiparticle_weight_at_valence_top": 0.77, "quasiparticle_weight_at_conduction_bottom": 0.82, "gap_between_the_same_states_in_r²SCAN_eV": 4.23, "gap_between_the_same_states_with_bare_exchange_eV": 11.7, "band_gap_with_spin_orbit_eV": 5.18, "least_direct_gap_with_spin_orbit_eV": 5.39}, "ground_state": {"method": "r²SCAN", "program": "dft", "energy_above_hull_meV_per_atom": 0, "band_gap_eV": 4.12, "band_gap_with_spin_orbit_eV": 4.06, "magnetic_order": "none"}, "notes_on_the_results": {"notes": ["In r²SCAN the valence-band top is at a point near k = (0, 0, 0.38), where G₀W₀'s band is too near its own top to tell which is higher.", "In r²SCAN the conduction-band bottom lies elsewhere, at the zone-boundary point k = (0.5, 0, 0.5). G₀W₀ puts the band there 0.17 eV above its own bottom.", "On 32 k-points, with the screening and the empty bands cut off at 100 eV, G₀W₀'s gap is an unconverged 4.94 eV. Extrapolating the mesh, from 16 and 32 points, changes that by 0.00 eV. Extrapolating the basis, by runs with harder PAW files and cutoffs of up to 260 eV on a coarser mesh, and by a remainder that is fitted to higher cutoffs in small cells, changes it by +0.30 eV. The numerical error is about ±0.06 eV, mostly from the basis."]}, "run_times": {"this_property": ["G₀W₀@r²SCAN quasiparticle energies with their ground state, 5 runs (16 atoms): from 9 s (2 k-points, 531 bands, 100 eV screening cutoff) to 64 s (2 k-points, 2,034 bands, 260 eV screening cutoff) on 4 vCPUs (AMD EPYC), summing to 2.8 min.", "G₀W₀@r²SCAN quasiparticle energies with their ground state (16 atoms, 32 k-points, 531 bands, 100 eV screening cutoff): 39 s on 16 vCPUs (AMD EPYC).", "r²SCAN single point with band energies, 2 runs (16 atoms, 48 k-points): 11 s (bands at 7 k-points) and 11 s (bands at 2 k-points) on 4 vCPUs (AMD EPYC).", "r²SCAN+SOC single point with band energies (16 atoms, 48 k-points, with a search for the band edges over many further k-points): 20 s on 16 vCPUs (AMD EPYC).", "Together these used 28 vCPU-minutes."]}}